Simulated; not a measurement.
{"formula": "RbFeMo2O8", "space_group": "P-3m1", "property": "the optical frequencies, with the atoms that move in each", "method": {"name": "lattice dynamics at Γ, starting from the crystal as relaxed in r²SCAN+U (U = 2.5 eV on Fe and 2.7 eV on Mo)", "program": "our DFT code", "run_in": "r²SCAN+U", "as_run": ["Our DFT code calculated the vibrations at Γ from displacements in r²SCAN+U, for the relaxed crystal, in its magnetic order and averaged over that order's domains."], "in_general": "The harmonic frequencies at the zone centre of the primitive cell are calculated in the ground state's own method and magnetic order, for a metal or an insulator. They leave out the longitudinal shift, anharmonicity and the rest of the zone, so they can't show that a crystal is stable. Against 15 or more crystals' measurements, r²SCAN's and HSE06's highest frequency was typically 2 or 3% off, more if soft. Our DFT code gives the force constants, or VASP the forces on displaced atoms, from which our own scripts take them. The scripts impose the crystal's symmetry and the acoustic sum rule, and find the modes."}, "caution": "Some of these results are doubtful; see the notes after them.", "values": {"lowest_optical_vibration_at_Γ_in_cm⁻¹": -29, "highest_vibration_at_Γ_without_the_longitudinal_shift_in_cm⁻¹": 984}, "structure": {"cell": {"a": 5.708, "c": 7.472}, "sites": [["Rb", "1a", 0, 0, 0], ["Fe", "1b", 0, 0, 0.5], ["Mo", "2d", "1/3", "2/3", 0.2673], ["O", "2d", "1/3", "2/3", 0.0368], ["O", "6i", 0.1623, 0.8377, 0.3413]], "relaxed_in": "r²SCAN+U (U = 2.5 eV on Fe and 2.7 eV on Mo)", "starting_structure": "a calculated one from the Materials Project"}, "notes_on_the_results": {"notes": ["Our DFT code calculated the vibrations at Γ from displacements in r²SCAN+U, for the relaxed crystal, in its magnetic order and averaged over that order's domains.", "Optical vibrations at Γ in cm⁻¹, each with the element that has the largest share of its kinetic energy: 29i (100% O), 57 (×2, 74% O), 63 (×2, 79% Rb), 110 (81% Rb), 129 (100% O), 144 (×2, 94% O), 149 (×2, 70% O), 156 (76% Mo), 233 (×2, 74% Fe), 263 (53% Fe), 297 (×2, 95% O), 338 (×2, 94% O), 347 (×2, 83% O), 362 (62% O), 364 (95% O), 366 (×2, 70% O), 774 (×2, 79% O), 800 (×2, 80% O), 882 (83% O), 953 (81% O), 972 (97% O), 984 (99% O). In a polar crystal these are the transverse frequencies.", "The lowest frequency is too near zero to tell whether the crystal would distort, since for such a vibration a real one under 32 cm⁻¹ can't be told from an imaginary one.", "By site, the lowest vibration's kinetic energy is 100% O2.", "With an imaginary vibration, no element's frequency in step with its copies is given, nor the root mean square of all."], "on_the_method": {"caveats": ["The lowest frequency is too near zero to tell whether the crystal would distort, since for such a vibration a real one under 32 cm⁻¹ can't be told from an imaginary one."]}}, "run_times": {"this_calculation": ["Our DFT code, r²SCAN+U finite-difference Γ-point phonons with their ground state (24 atoms, 45 k-points, spin-polarised): 35 min on 16 vCPUs (AMD EPYC)."]}}